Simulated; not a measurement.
{"formula": "Mg2Ni2Ge3", "space_group": "C2/m", "property": "orbital make-up of the electronic states", "method": {"name": "r²SCAN, with Löwdin's projections of the states", "program": "our DFT code", "known_error": "In our tests on 61 crystals, our DFT code and VASP agreed within 0.05 eV on a centre and 1 point on a share nine times in ten, but another choice of orbitals often changes a share by 10 to 60% of itself, and typically moves a centre by 0.1 eV, or by 0.3 for an early metal's d and 0.7 for a metal's p."}, "notes": ["Our DFT code projects the states on free atoms' orbitals, made orthogonal by Löwdin's method, and our own script averages over energy, so counts and shares are approximate.", "A shell's centre is the mean energy of the middle 80% of its filled states, over all its element's atoms, and its marks are the means around their 10% and 90% points. Its count includes its share of the bonds, so a formally empty shell has one too.", "Energies are from the Fermi level, and states are counted down to −12 eV, or −17 for Ge 4s and Ge 4p. A shell may have gaps between its marks, so its centre is a mean and needn't be a level. Weight in a distant band can pull a mark far out, and the centre too.", "Densities of states are of both spins, and are converged to about 5%, except beside narrow peaks and in dips. Those at the Fermi level are averaged over about 0.1 eV, so beside a steep edge they take in its tail.", "The rest of the states lies in shells that aren't named, such as most elements' outer s, or in no orbital, as between the atoms. Most metals' empty p shells aren't projected on, so their neighbours' counts and shares take in part of that weight."], "structure": {"cell": {"a": 9.495, "b": 3.842, "c": 6.581, "beta": 116.35}, "sites": [["Mg", "4i", 0.3438, 0, 0.1977], ["Ni", "4i", 0.3715, 0, 0.7853], ["Ge", "2a", 0, 0, 0], ["Ge", "4i", 0.1238, 0, 0.4578]], "relaxed_in": "r²SCAN", "starting_structure": "a calculated one from the Alexandria database"}, "values": {"filled_shells": {"Ni 3d": {"electrons_per_atom": 9.0, "centre_eV": -2.51, "lower_mark_eV": -4.0, "upper_mark_eV": -1.3}, "Ge 4s": {"electrons_per_atom": 1.5, "centre_eV": -9.24, "lower_mark_eV": -12.1, "upper_mark_eV": -3.4}, "Ge 4p": {"electrons_per_atom": 3.2, "centre_eV": -4.23, "lower_mark_eV": -8.5, "upper_mark_eV": -1.1}}, "states_at_the_fermi_level_per_eV_per_atom": 0.34, "mean_states_per_eV_per_atom_in_ranges_from_the_fermi_level": {"−1.5 to 0 eV": 0.38, "−0.3 to 0 eV": 0.35, "0 to 0.3 eV": 0.31, "0 to 1.5 eV": 0.34}, "shares_at_the_fermi_level_percent": {"Ge 4p": 39, "Ni 3d": 35, "Ge 4s": 8, "the rest": 17}, "states_at_the_fermi_level_per_eV_per_atom_of_its_element": {"Ni 3d": 0.42, "Ge 4s": 0.067, "Ge 4p": 0.31}}, "ground_state": {"method": "r²SCAN", "program": "our DFT code", "energy_above_hull_meV_per_atom": 93, "magnetic_order": "none"}, "notes_on_the_results": {"notes": ["Within 1.5 eV of the Fermi level the density of states, per eV and atom and averaged over about 0.1 eV, is highest (0.67) at the lower end of that range. Within 1.5 eV of the Fermi level it is lowest (0.30) at +0.25 eV."]}, "run_times": {"this_property": ["Our DFT code, r²SCAN single point with density of states (7 atoms, 11×11×11 k-mesh, 20×20×20 k-mesh for the density of states): 51 s on 16 vCPUs (AMD EPYC)."]}}